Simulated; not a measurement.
{"step": "MoCp2* + H* → Mo(Cp)* + CpH*", "abbreviations": {"CpH": "cyclopentadiene, C5H6", "Cp": "cyclopentadienyl, C5H5"}, "face": "β-Mo₂N(001)", "about": "Part of a network of reactions for the thermal atomic layer deposition of Mo2N on itself. The slab was cut from the crystal at rev-vdW-DF2's lattice (a = 4.244, c = 7.987 Å), and is 10.3 Å thick, with its lowest 67% of atoms held and Mo and N outermost. In rev-vdW-DF2 it had the lowest surface energy of 12 endings with the film's own formula, of 8 low-index faces that aren't polar, each in its smallest cell. In rev-vdW-DF2's tests of this slab with Cl, CO and an adatom, a finer k-mesh than the energies' moved an energy of adsorption by up to 0.03 eV (1.3%), a wider cell (where the site was the same) by 0.01 eV (0.4%), and more held layers by 0.01 eV (0.6%), where the percentages are of those energies' mean size. In rev-vdW-DF2 3.5% of the bulk crystal's phonon modes are imaginary, down to 125i cm⁻¹, so it may distort, though this slab didn't. By that functional's static energies this ending would take up more N wherever the film is stable, so a lone fragment here binds to a face that would probably be partly covered. Vibrations are taken on a rigid slab, so by the reduced mass the stretch of a bond to one of its N, other than H's, can be a quarter or more too low. The film is taken to be this form of the crystal, though it may grow in another, or be amorphous.", "method": "Plane-wave PAW DFT in our DFT code. rev-vdW-DF2 made the structures and vibrations, from starts that learned potentials proposed, and r²SCAN+rVV10, optB88-vdW and RPBE are single points on those structures. optB88-vdW is close kin to rev-vdW-DF2, so their agreement shows little, and RPBE has no dispersion, so it binds large fragments too weakly. A star marks what is adsorbed. Each fragment is alone in its cell on a clean face, where a film that grows is crowded and rough. Energies are electronic, with no zero-point energy unless they say so. The slab is Mo108N54, with its lowest 108 atoms held, in a cell of 1.62 nm² by 27.5 Å, with a dipole correction. Its k-mesh is 2×2 shifted for structures and 2×2 shifted for energies, which are extrapolated from a Gaussian smearing of 0.2 eV. Each energy had a search for lower electronic states. rev-vdW-DF2's also tested for a magnet, and the other methods have spin only where it found one. Wavenumbers are with the slab held still, so by the reduced mass the stretch of a bond to one of its atoms is too low, by up to about half where that atom is much the lighter. Reactants and products are each at their lowest found, and apart, from runs that aren't among those timed here. Atoms count as bonded within 1.22 times the sum of their covalent radii plus 0.1 Å, and hollows of different stacking aren't told apart.", "search": "The learned potential PET-MAD began 64 scans, and refined the lowest, which it also tried at 24 other places. Another learned potential climbed from 32 copies of the lowest tops. DFT tried 2 of the lowest paths, and a lower one may exist. Moves between sites and conformers are taken to be faster than the step. One calculator jumped between all these structures, which is the likely cause of any warning on its trajectory's energy.", "known_errors": ["Against 15 barriers of small molecules on Ru, Rh, Ir and NiAl, derived from measurements (three are those of functionals that match molecular beams, one of them RPBE), the mean absolute error was 0.41 eV (46% of the mean size) in rev-vdW-DF2, 0.50 (55%) in r²SCAN+rVV10, 0.35 (39%) in optB88-vdW and 0.16 (18%) in RPBE. On average rev-vdW-DF2 put the 7 from the gas 0.56 eV (77%) too low, the 5 splittings on the surface 0.29 eV (31%) too low and the 3 recombinations 0.28 eV (22%) too high. In rev-vdW-DF2, 29 differences between them of over 0.2 eV (0.87 on average) were 58% off, and 86% had the right sign. So rev-vdW-DF2 missed our pass mark (0.2 eV and 25%, with differences under 50% off and 85% right in sign). RPBE met it. Trends between faces are barely tested. No measured case had a halogen, a precursor or a large ligand, or was on Mo or a silicide.", "In all 26 whole reactions that were checked against tabulated enthalpies (of metal halides, carbonyls and RuO₄), all four methods put the way from the gaseous precursor to the film too far uphill, by a mean 1.6 to 1.9 eV a molecule (47% to 57% of the mean size). Their spread doesn't show this error, and how it's shared among the steps is unknown.", "A random 162 steps were searched again on PET-MAD alone, about three times as hard and from another seed. In rev-vdW-DF2 its top was over 0.1 eV lower (about 14% of a typical barrier) in 24, and that much higher in 11. Only 10 of the lower ones were converged saddles that lead to the products, and those were at most 0.5 eV lower.", "As a test of the program alone, VASP made r²SCAN+rVV10 single points on the same structures for 1099 steps of smaller fragments without spin. Its barriers differed from our DFT code's by a mean 0.004 eV (0.6% of their mean size), and by at most 0.03."], "outcome": "On the lowest proposed path DFT couldn't converge this step's saddle, so the barrier is only an estimate, which may be too high or too low. The top is no stationary point: DFT relaxed it with its reacting coordinates held where PET-MAD's path was highest, and with springs on any other bond within the adsorbate that was about to part. ", "reaction_energy_eV": {"rev-vdW-DF2": -0.05, "r²SCAN+rVV10": -0.11, "optB88-vdW": -0.16, "RPBE": -0.5, "range": "0.45 eV, 220% of their mean size (0.11 eV without RPBE)", "signs": "agree"}, "in_rev-vdW-DF2": {"apart": {"MoCp2*": "Mo to 4 Mo and 1 N; C to 2 Mo (×2); H to 1 Mo (×2); C to 1 Mo (×2)", "H*": "H to 4 Mo", "Mo(Cp)*": "Mo to 4 Mo and 1 N", "CpH*": "C to 2 Mo (×2); H to 1 Mo (×2); C to 1 Mo (×2)"}, "at_the_top": {"bonds_to_the_slab_Å": {"Mo1–Mo(s)": [2.57, 2.64, 2.65, 2.67, 3.38], "C8–Mo(s)": [2.64], "C12–Mo(s)": [2.42, 2.53], "C14–Mo(s)": [2.54, 2.68], "C16–Mo(s)": [2.45], "C18–Mo(s)": [2.3], "C20–Mo(s)": [2.38], "H22–N(s)": [1.31], "H22–Mo(s)": [1.9]}, "own_bonds_Å": {"Mo1–C2": 2.36, "Mo1–C4": 2.38, "C2–C4": 1.43, "Mo1–C6": 2.37, "C4–C6": 1.42, "Mo1–C8": 2.32, "C6–C8": 1.44, "Mo1–C10": 2.34, "C2–C10": 1.43, "C8–C10": 1.44, "C12–C14": 1.46, "C14–C16": 1.41, "C16–C18": 1.47, "C12–C20": 1.49, "C18–C20": 1.5}, "bader_charge_e": -0.58, "bader_charges_e": {"Mo1": 0.47, "C2": -0.14, "C4": -0.13, "C6": -0.12, "C8": -0.22, "C10": -0.13, "C12": -0.24, "C14": -0.17, "C16": -0.15, "C18": -0.23, "C20": -0.21}, "work_function_eV": {"clean": 4.16, "with_it": 3.72}, "d_band_centre_of_the_bonded_atoms_when_clean_eV": -0.33, "largest_move_of_a_slab_atom_Å": 0.33}}, "notes": ["Whatever has over nine atoms other than H is in a wider cell than the rest. Each energy is taken against its own cell's clean slab."], "doubts": ["Some of these results are doubtful; see the notes after them."], "notes_on_the_results": {"doubts": ["MoCp2* has a ring that lies on the slab, and holds its Mo by only one carbon, so it's well on the way to splitting."]}, "run_times": ["a search for a fragment's poses with the learned potential PET-MAD (183 atoms): 1,844 s on 16 vCPUs (AMD EPYC).", "a search for a step's saddles with the learned potential PET-MAD (184 atoms): 7,517 s on 16 vCPUs (Intel Xeon).", "rev-vdW-DF2 search for a saddle and its ends in our DFT code, with the learned potential PET-MAD choosing the steps, 2 runs (184 atoms): 3,589 to 25,198 s each on 16 vCPUs (Intel Xeon).", "rev-vdW-DF2 relaxation of a slab in our DFT code (162 atoms): 446 s on 16 vCPUs (Intel Xeon).", "rev-vdW-DF2 single point on a slab in our DFT code, with a search for lower electronic states, 3 runs (162 to 184 atoms): 73 to 807 s each on 16 vCPUs (AMD EPYC, Intel Xeon).", "r²SCAN+rVV10 single point on a slab in our DFT code, with a search for lower electronic states, 2 runs (162 to 184 atoms): 229 to 275 s each on 16 vCPUs (AMD EPYC).", "optB88-vdW single point on a slab in our DFT code, with a search for lower electronic states, 2 runs (162 to 184 atoms): 88 to 127 s each on 16 vCPUs (AMD EPYC, Intel Xeon).", "RPBE single point on a slab in our DFT code, with a search for lower electronic states, 2 runs (162 to 184 atoms): 68 to 178 s each on 16 vCPUs (AMD EPYC, Intel Xeon).", "searches for saddles and their ends with a learned potential, and not DFT (184 atoms): 31 s on one shared H100.", "rev-vdW-DF2 force constants of an adsorbate by finite differences in our DFT code, 4 runs (184 atoms): 1,714 to 3,103 s each on 16 vCPUs (AMD EPYC, Intel Xeon)."]}